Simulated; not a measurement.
{"formula": "Rb3La2PuO6", "space_group": "C2/m", "property": "magnetic ground state among collinear orders", "method": {"name": "r²SCAN+U (U = 1 eV on Pu)", "program": "dft", "known_error": "Our tests don't give its error for the magnetic order of a compound of Np or Pu, and it can choose the wrong order, or give one to a crystal that really has none."}, "notes": ["The moments are spins alone, and a site's is that within a sphere whose radius is about 0.4 of its atom's shortest bond.", "The values with spin–orbit coupling rest on a further run, with no atom moved and the spins started along c. All the others leave it out. A small change in an actinide's spin doesn't show that the coupling matters little.", "The moments on plutonium are the spins alone, without the orbital moment, which opposes the spin and is usually as large or larger. The real moments on plutonium, and their order, may be quite different, or they may vanish. With five 5f electrons plutonium's real moment is about 1 μB at most, and with six it is zero, so a larger spin here doesn't mean a larger real moment.", "With spin–orbit coupling a gap in r²SCAN+U is usually too narrow, so it needn't be nearer the real one than the gap without."], "caution": "Some of these results are doubtful; see the notes after them.", "structure": {"cell": {"a": 6.423, "b": 11.087, "c": 6.874, "beta": 108.27}, "sites": [["Rb", "2a", 0, 0, 0], ["Rb", "4g", 0, 0.334, 0], ["La", "4h", 0, 0.1665, 0.5], ["Pu", "2d", 0, 0.5, 0.5], ["O", "4i", 0.2329, 0, 0.6826], ["O", "8j", 0.224, 0.3369, 0.6813]], "relaxed_in": "r²SCAN+U (U = 1 eV on Pu)", "starting_structure": "a calculated one from the Alexandria database"}, "values": {"magnetic_order": "antiferromagnetic", "kind_of_order_is_decided_in_this_method": true, "net_moment_μB_per_formula_unit": 0.0, "site_moments_μB": {"Pu": [4.43, -4.43]}, "with_spin_orbit": {"sizes_of_spin_moments_μB": {"Pu": 4.26}}, "without_it_on_the_same_k_points": {"sizes_of_spin_moments_μB": {"Pu": 4.43}}, "list_of_orders": [{"order": "the ground state's order (spins opposed in half of the Pu–Pu pairs at 6.41 Å, all at 6.42 Å and none at 6.87 Å)", "energy_meV_per_magnetic_atom": -0.6}, {"order": "spins opposed in half of the Pu–Pu pairs at 6.41 Å, all at 6.42 Å and all at 6.87 Å", "energy_meV_per_magnetic_atom": -0.6}, {"order": "spins opposed in all of the Pu–Pu pairs at 6.41 Å, none at 6.42 Å and none at 6.87 Å", "energy_meV_per_magnetic_atom": -0.3}, {"order": "spins opposed in all of the Pu–Pu pairs at 6.41 Å, none at 6.42 Å and all at 6.87 Å", "energy_meV_per_magnetic_atom": -0.3}, {"order": "parallel spins", "energy_meV_per_magnetic_atom": 0}]}, "ground_state": {"method": "r²SCAN+U", "program": "dft", "energy_above_hull_meV_per_atom": 0}, "notes_on_the_results": {"notes": ["By their coarse meshes of k-points, the list's energies can be several meV off.", "The lowest orders that were compared lie within 1 meV per magnetic atom of each other, so in this method the crystal would order only below about 10 K, if at all, unless other pairs of spins couple more strongly.", "Spins are opposed in half of the Pu–Pu pairs at 6.41 Å and in all at 6.42 Å. The spins form alternating (110) layers, 5.3 Å apart. With its spins parallel, the net moment is 5.00 μB per formula unit, which counts the spin outside the spheres too.", "This is the lowest state found from six collinear starts. The list's distances and energies, per Pu, are from rougher runs with fewer k-points, on the structure relaxed from parallel spins. With the full k-points, and relaxed only where that promised a gain, this state lies 0.7 meV per Pu below parallel spins. Relaxing this order promised next to no gain, so its structure is the one to which the parallel start relaxed. The list leaves out further states, from 0.0 up.", "The electrons with a U may settle in several states, and this is the lowest that a search found in this cell."]}}